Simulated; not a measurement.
{"fragment": "CH3", "formula": "CH3", "covered_by": "F*, 14 in the cell, or 12.8 a nm²", "face": "Ir(211)", "about": "Part of a network of reactions for the thermal atomic layer deposition of Ir on itself. The slab was cut from the crystal at rev-vdW-DF2's lattice (a = 3.859 Å), and is 8.5 Å thick, with its lowest 50% of atoms held. It has (111) terraces three atoms wide, between (100) steps. In rev-vdW-DF2's tests of this slab with Cl, CO and an adatom, a finer k-mesh than the energies' moved an energy of adsorption by up to 0.008 eV (0.4%), a wider cell (where the site was the same) by 0.009 eV (0.5%), and more held layers by 0.02 eV (1.2%), where the percentages are of those energies' mean size.", "method": "Plane-wave PAW DFT in our DFT code. rev-vdW-DF2 made the structures and vibrations, from starts that learned potentials proposed, and r²SCAN+rVV10, optB88-vdW and RPBE are single points on those structures. optB88-vdW is close kin to rev-vdW-DF2, so their agreement shows little. RPBE has no dispersion, so it binds large fragments too weakly, to the slab and to each other. A star marks what is adsorbed. Energies are electronic, with no zero-point energy unless they say so. PET-MAD ran with D3 dispersion. The slab is Ir72, with its lowest 36 atoms held, in a cell of 1.09 nm² by 25 Å, with a dipole correction. Its k-mesh is 2×2 shifted for structures and 3×3 shifted for energies, which are extrapolated from a Gaussian smearing of 0.2 eV. Each energy had a search for lower electronic states. rev-vdW-DF2's also tested for a magnet, and the other methods have spin only where it found one. In a bond or a structure the slab's atoms are marked (s) and the layer's (l), and z is from the slab's highest atom under the layer alone. Atoms count as bonded within 1.22 times the sum of their covalent radii plus 0.1 Å, and hollows of different stacking aren't told apart. Wavenumbers are with the slab held still, so by the reduced mass the stretch of a bond to one of its atoms is too low, by up to about half where that atom is much the lighter. The layer is held still too, so the stretch of a heavy atom's bond to one of its light atoms can be several times too low. The layer's copies are spectators, and whatever the equation names is added to them. Every structure has that same count, which stay whole on the slab but are arranged anew, and its energy is taken against the layer alone, as its own search arranged it, which needn't be the lowest way. What is added can squeeze the spectators into the rest of a small cell, which can cost more than on a wide face at this coverage. Only a metal atom that is added, bare or in a complex, may bond to spectators, and not if one of its ligands is their like. Any other bond to one counts as another species, and so as another step. Whether such a layer would form, or last at a process's temperature, isn't tested here.", "the_layer_alone_in_rev-vdW-DF2": {"copies_by_their_bonds": {"F to 2 Ir": 8, "F to 1 Ir": 6}}, "known_errors": ["Against 9 binding energies of H, O and small molecules on Ru, Rh and Ir, derived from measurements, the mean absolute error was 0.33 eV (29% of the mean size) in rev-vdW-DF2, 0.49 (43%) in r²SCAN+rVV10, 0.33 (29%) in optB88-vdW and 0.29 (25%) in RPBE. In rev-vdW-DF2, all of them were too strong. RPBE's error is mostly that of NH₃ and two alkanes, which it binds too weakly or not at all. In rev-vdW-DF2, 7 differences between them of over 0.2 eV (0.61 on average) were 25% off, and 100% had the right sign. So rev-vdW-DF2 missed our pass mark (0.2 eV and 25%, with differences under 50% off and 85% right in sign). Trends between faces are barely tested. No measured case had a halogen, a precursor or a large ligand, or was on Mo or a compound.", "That check is of clean faces. Among spectators only two values were checked, water's binding among O on Ru and CO's barrier to burning among O on Rh (with 0.44 of a layer, against the measured 0.5), and the mean absolute error was 0.18 eV (20% of the mean size) in rev-vdW-DF2, 0.33 (37%) in r²SCAN+rVV10, 0.18 (21%) in optB88-vdW and 0.27 (30%) in RPBE. These are too few for a pass.", "A lower arrangement may exist. A fragment that is no step's reactant has seldom had such a start.", "Of 161 random states and tops on covered faces, a search twice as long from another seed found one lower by over 0.1 eV for 29 (18%), by 1.12 eV at most, and only a higher one for 25. It found one for 1 of the 2 that had none.", "In 14 random cases with no spin in the narrower cells, VASP's r²SCAN+rVV10 gave the saddles' heights over their two ends within 0.008 eV of this program's on average (1.0% of their mean size), and 0.04 eV at worst."], "search": "The learned potential PET-MAD relaxed 68 starts, and then 32 changes to the lowest. Some were set aside, as it bonded to a spectator (13 starts); a spectator rose out of contact with the slab (4 starts). Another learned potential relaxed the lowest again. DFT relaxed 5 of the proposed structures.", "reaction": "CH3(g) → CH3*", "its_energy_eV": {"covered": {"rev-vdW-DF2": -2.04, "r²SCAN+rVV10": -2.12, "optB88-vdW": -1.94, "RPBE": -1.15, "range": "0.97 eV, 54% of their mean size (0.18 eV without RPBE)", "signs": "agree"}, "clean": {"rev-vdW-DF2": -2.71, "r²SCAN+rVV10": -2.73, "optB88-vdW": -2.6, "RPBE": -2.18}}, "rise_from_the_clean_face_eV": {"rev-vdW-DF2": 0.67, "r²SCAN+rVV10": 0.61, "optB88-vdW": 0.66, "RPBE": 1.03, "range": "0.42 eV, 57% of their mean size (0.06 eV without RPBE)", "signs": "agree"}, "in_rev-vdW-DF2": {"bonded": "C to 2 Ir; H to 1 Ir", "bonded_on_the_clean_face": "C to 2 Ir; H to 1 Ir", "bonds_to_the_slab_Å": {"C1–Ir(s)": [2.14, 2.26], "H4–Ir(s)": [1.95]}, "own_bonds_Å": {"C1–H2": 1.1, "C1–H3": 1.1, "C1–H4": 1.16}, "bader_charge_e": 0.09, "bader_charges_e": {"C1": -0.26, "H2": 0.11, "H3": 0.15, "H4": 0.08}, "work_function_eV": {"the_layer_alone": 7.7, "with_it": 7.25}, "wavenumbers_cm-1": "217 271 344 436 703 786 1225 1261 1394 2419 2962 3069", "to_the_nearest_spectators_Å": ["H3–F(l) 2.34", "H4–F(l) 2.38", "H4–F(l) 2.69"], "structure_Å": "C1 0.00 0.00 1.76; H2 0.54 0.79 2.30; H3 -0.91 -0.38 2.24; H4 0.63 -0.97 1.78; Ir(s) 1.16 -0.66 -0.07; Ir(s) -0.91 0.94 0.06; F(l) -1.73 -2.14 0.93; F(l) 2.77 -2.01 1.83; F(l) 0.55 -3.55 1.01"}, "run_times": ["a search for a fragment's layers with the learned potential PET-MAD (98 atoms): 3,313 s on 16 vCPUs (AMD EPYC).", "anneals by molecular dynamics, and relaxations with a learned potential, and not DFT (86 atoms): 99 s on one shared H100.", "relaxations with a learned potential, and not DFT, 2 runs (86 to 90 atoms): 2 s each on one shared H100.", "rev-vdW-DF2 relaxation of a slab in our DFT code, 10 runs (86 to 90 atoms): 66 to 506 s each on 16 vCPUs (AMD EPYC, Intel Xeon).", "rev-vdW-DF2 single point on a slab in our DFT code, with a search for lower electronic states, 3 runs (86 to 90 atoms): 36 to 671 s each on 16 vCPUs (AMD EPYC, Intel Xeon).", "a search for a fragment's poses with the learned potential PET-MAD (76 atoms): 138 s on 16 vCPUs (Intel Xeon).", "a search for a fragment's poses among spectators with the learned potential PET-MAD (90 atoms): 282 s on 16 vCPUs (AMD EPYC).", "r²SCAN+rVV10 single point on a slab in our DFT code, with a search for lower electronic states, 2 runs (86 to 90 atoms): 187 to 274 s each on 16 vCPUs (AMD EPYC).", "optB88-vdW single point on a slab in our DFT code, with a search for lower electronic states, 2 runs (86 to 90 atoms): 60 to 61 s each on 16 vCPUs (AMD EPYC).", "RPBE single point on a slab in our DFT code, with a search for lower electronic states, 2 runs (86 to 90 atoms): 53 to 211 s each on 16 vCPUs (AMD EPYC, Intel Xeon).", "rev-vdW-DF2 force constants of an adsorbate by finite differences in our DFT code (90 atoms): 462 s on 16 vCPUs (AMD EPYC)."]}